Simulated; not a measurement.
{"material": "amorphous SiO₂/largely crystalline HfO₂ with an oxide layer of 75% Ba and 25% Pb", "family": "dipole layers between amorphous silica and largely crystalline hafnia", "design": {"dopant": "Pb", "codopant": "Ba", "share": 75}, "added_cations_1e14_per_cm2": {"Ba": 5.44, "Pb": 1.81}, "method": "Learned potentials made this structure. NEP89 quenched the two films, and PET-MAD relaxed them, and then, with every mass set to 25 u, melted the middle of the stack at 5000 K, held it at 3200 K for 4.5 ps, cooled it to 1400 K in 9 ps and then to 100 K, and relaxed it. r²SCAN at 500 eV (PAW, Γ point, dipole correction) then relaxed it for up to 12 steps, towards 0.12 eV/Å. Atoms tagged 0 stayed where the potentials put them, and those tagged 2 moved as one body. The undoped stacks' and crystalline oxides' values were calculated beforehand in the DFT code, with the same PAW files. A threshold shift is the vacuum step of a blank, which is the same stack with a layer of HfO₂, less this stack's.", "check_against_measurements": "This method missed its check: for six elements, differences between mean shifts were 0.32 V off, where 0.25 was allowed and predicting no change gives 0.44. That supports a large change's direction, and not its size. The other quantities are unchecked. No measured shift was compared for Ba. No measured shift was compared for Pb.", "limits": "There is no silicon channel, gate metal or fixed charge, and the layer was put at the interface by hand. The potentials have no explicit long-range electrostatics. PET-MAD's energies favour large dipoles more than r²SCAN's do, so it probably exaggerates differences between layers. The slab's free faces can set its gap. The melt's height is fixed by an assumed volume for each oxide, which the added thickness mostly repeats.", "note": "This is one small glass. Its step scatters from glass to glass by 0.6 to 1.2 V, depending on the layer, so only the mean of many is a prediction. A state's shares are as the DFT code divides it among the atoms, and another division would give other shares.", "zero_of_the_shifts": "The blank only adds HfO₂ to HfO₂, which should shift nothing, yet its vacuum step lies 0.26 ± 0.05 V from that of the stack with no layer, for an unknown cause. So the zero of these shifts is unsure by about that much, and those from the blank were mostly more negative than the measured ones.", "threshold_shift_of_all_cells_V": {"mean": -1.368, "standard_error": 0.085, "cells": 128, "mean_from_the_stack_with_no_layer": -1.103}, "r2SCAN": {"vacuum_step_hafnia_less_silica_eV": -0.365, "slab_gap_eV": 3.875, "highest_filled_state_shares": {"Si": 0.0, "O": 0.81, "Hf": 0.03, "Ba": 0.02, "Pb": 0.14}, "lowest_empty_state_shares": {"Si": 0.02, "O": 0.46, "Hf": 0.22, "Ba": 0.28, "Pb": 0.02}, "threshold_shift_V": -1.476, "largest_force_left_eV_per_angstrom": 0.477, "dopants": {"Ba": {"effective_coordination_number": 4.6, "oxygen_bond_angstrom": 2.664, "share_of_its_oxygens_on_Si": 0.64, "share_of_its_oxygens_on_Hf": 0.41}, "Pb": {"effective_coordination_number": 3.3, "oxygen_bond_angstrom": 2.283, "share_of_its_oxygens_on_Si": 0.29, "share_of_its_oxygens_on_Hf": 0.71}}, "Si_O_Si_bridges": 44, "oxygens_on_one_Si": 9, "O_O_bonds": 0}, "structure_from_the_learned_potentials": {"cell_angstrom": [10.5, 10.5, 30.0], "elements": "Si O O O O Si Si O O O Si O Si O O Si Si O Si Si O O O O O O O Si O O Si O O O O O O O Si O Si Si O O Si O Si O O O O Si O O O O Si O O O Si O O Si O O Si O O Si Si Si O O O O Hf O O Hf Hf O O O O O Hf O O O O O Hf O O O Hf O O O O O O Hf O O Hf Hf Hf O O O O O Hf O O Hf Hf Hf O O Hf O O Hf O O O O Hf Hf O O Hf O Hf O Hf Hf O Hf Hf O Ba Ba Ba Ba Pb O O O Ba O Ba O O Pb O O", "tags": "1111101001001000110101010100110100111100100110101001001000011110010110111121112112111211121211222122111121221212211111122222212121221122221222221111111111111111", "positions_angstrom": [[5.277, 3.96, 13.245], [7.276, 9.797, 11.985], [5.178, 8.503, 12.588], [9.39, 0.207, 13.604], [7.74, 1.703, 12.762], [1.683, 9.349, 6.035], [0.299, 6.648, 10.348], [3.358, 4.165, 8.631], [4.925, 0.256, 5.793], [9.702, 9.515, 11.501], [9.61, 0.079, 6.22], [5.833, 0.377, 8.26], [4.891, 1.882, 10.964], [0.012, 7.313, 8.912], [5.95, 8.423, 5.463], [5.747, 9.278, 8.529], [7.906, 2.262, 10.095], [2.192, 4.899, 12.54], [7.364, 8.308, 6.308], [1.87, 10.274, 13.939], [2.105, 6.207, 7.879], [6.907, 4.133, 13.183], [8.967, 1.576, 6.042], [8.97, 8.122, 14.529], [4.511, 8.769, 7.584], [5.689, 8.87, 10.083], [7.072, 8.589, 7.891], [4.584, 9.181, 5.99], [8.289, 3.59, 10.995], [1.616, 10.227, 12.316], [1.116, 0.447, 8.34], [4.65, 2.86, 12.214], [8.209, 4.13, 6.732], [3.106, 8.949, 5.312], [9.633, 6.275, 11.346], [3.074, 7.223, 13.101], [8.853, 1.098, 10.699], [4.841, 0.382, 11.526], [8.014, 2.541, 6.964], [8.266, 6.064, 8.632], [8.615, 0.237, 12.126], [0.682, 6.831, 7.507], [0.907, 7.991, 6.429], [1.18, 7.874, 11.088], [5.76, 9.572, 11.57], [1.533, 2.036, 8.325], [9.632, 9.579, 14.776], [8.243, 2.182, 8.536], [1.244, 5.313, 10.03], [2.145, 10.183, 7.347], [6.48, 2.259, 6.556], [0.753, 9.461, 11.147], [10.131, 0.107, 7.777], [10.202, 5.732, 6.851], [4.766, 3.63, 14.721], [7.892, 6.78, 6.138], [8.597, 5.654, 7.082], [3.987, 2.076, 7.365], [8.492, 9.428, 5.9], [9.533, 3.671, 13.418], [3.348, 5.909, 12.129], [3.585, 6.119, 10.446], [6.269, 2.201, 10.206], [5.31, 1.259, 6.997], [0.48, 10.253, 5.341], [3.558, 2.025, 10.022], [3.064, 2.584, 8.563], [1.205, 10.352, 9.843], [4.965, 7.753, 15.097], [2.675, 5.5, 9.198], [4.152, 8.243, 13.838], [8.19, 3.252, 12.651], [2.004, 0.202, 18.964], [2.053, 2.945, 18.973], [1.953, 9.28, 22.874], [7.175, 0.175, 21.054], [7.208, 9.399, 19.533], [3.696, 5.428, 20.979], [8.951, 9.28, 22.873], [3.715, 9.367, 19.439], [1.917, 6.824, 20.571], [3.703, 8.954, 24.687], [7.156, 3.886, 17.117], [5.514, 8.209, 18.951], [0.244, 0.131, 20.98], [1.949, 1.307, 22.673], [0.168, 4.103, 19.169], [0.21, 5.42, 20.964], [5.505, 5.439, 19.017], [5.452, 4.028, 22.873], [9.02, 2.854, 18.857], [8.953, 4.032, 22.876], [5.499, 6.757, 20.539], [3.72, 7.921, 20.802], [3.702, 1.261, 24.627], [0.201, 6.513, 24.637], [3.704, 10.393, 23.156], [8.882, 8.194, 18.951], [7.202, 6.512, 24.632], [1.953, 4.032, 22.871], [0.167, 7.952, 20.781], [7.205, 7.944, 20.884], [3.689, 0.128, 21.0], [5.438, 1.586, 20.523], [0.205, 3.702, 24.686], [8.941, 5.385, 19.034], [5.452, 7.807, 24.263], [0.201, 10.395, 23.157], [7.217, 4.087, 19.101], [7.201, 3.702, 24.688], [0.218, 2.665, 20.71], [0.201, 8.955, 24.686], [8.95, 1.308, 22.676], [3.701, 2.665, 20.861], [3.738, 4.144, 19.354], [5.324, 2.911, 18.956], [3.599, 4.432, 17.225], [8.967, 1.593, 20.521], [8.931, 6.721, 20.53], [8.951, 7.808, 24.263], [8.953, 6.559, 22.679], [3.704, 6.512, 24.635], [5.452, 2.556, 24.262], [5.45, 1.307, 22.676], [0.202, 1.262, 24.629], [1.97, 1.575, 20.518], [7.2, 8.953, 24.687], [1.943, 8.238, 18.976], [5.45, 6.555, 22.679], [1.909, 5.521, 19.026], [8.952, 2.556, 24.262], [1.951, 7.809, 24.266], [8.925, 0.146, 19.115], [7.201, 5.42, 20.979], [0.202, 5.147, 23.164], [5.453, 9.278, 22.871], [3.703, 5.145, 23.161], [7.203, 1.26, 24.633], [0.17, 9.389, 19.394], [7.203, 5.144, 23.161], [1.951, 6.559, 22.682], [1.952, 2.556, 24.259], [7.203, 10.394, 23.159], [3.702, 3.702, 24.686], [9.022, 2.419, 16.111], [0.105, 6.354, 13.616], [7.144, 8.269, 16.215], [7.189, 6.292, 10.656], [1.862, 5.764, 16.823], [0.784, 9.324, 14.724], [3.332, 9.612, 14.221], [9.038, 10.196, 16.136], [1.21, 2.659, 12.116], [4.84, 5.401, 12.592], [3.127, 2.059, 16.472], [0.427, 4.126, 17.099], [5.444, 0.158, 19.036], [5.523, 5.155, 16.272], [7.211, 2.66, 20.64], [1.822, 1.306, 14.401]]}, "structure_after_r2SCAN": {"cell_angstrom": [10.5, 10.5, 30.0], "elements": "Si O O O O Si Si O O O Si O Si O O Si Si O Si Si O O O O O O O Si O O Si O O O O O O O Si O Si Si O O Si O Si O O O O Si O O O O Si O O O Si O O Si O O Si O O Si Si Si O O O O Hf O O Hf Hf O O O O O Hf O O O O O Hf O O O Hf O O O O O O Hf O O Hf Hf Hf O O O O O Hf O O Hf Hf Hf O O Hf O O Hf O O O O Hf Hf O O Hf O Hf O Hf Hf O Hf Hf O Ba Ba Ba Ba Pb O O O Ba O Ba O O Pb O O", "tags": "1111101001001000110101010100110100111100100110101001001000011110010110111121112112111211121211222122111121221212211111122222212121221122221222221111111111111111", "positions_angstrom": [[5.512, 4.044, 13.061], [7.24, 9.687, 12.257], [5.093, 8.497, 12.552], [9.234, 0.049, 13.831], [7.896, 1.696, 12.774], [1.683, 9.349, 6.035], [0.33, 6.687, 10.376], [3.358, 4.165, 8.631], [4.925, 0.256, 5.793], [9.752, 9.542, 11.643], [9.61, 0.079, 6.22], [5.833, 0.377, 8.26], [4.935, 1.937, 10.934], [0.012, 7.313, 8.912], [5.95, 8.423, 5.463], [5.747, 9.278, 8.529], [7.922, 2.118, 10.074], [2.328, 4.79, 12.488], [7.364, 8.308, 6.308], [1.891, 10.321, 13.982], [2.105, 6.207, 7.879], [7.118, 4.22, 12.736], [8.967, 1.576, 6.042], [9.085, 7.988, 14.64], [4.511, 8.769, 7.584], [5.779, 8.889, 10.098], [7.072, 8.589, 7.891], [4.584, 9.181, 5.99], [8.649, 3.339, 10.888], [1.631, 10.244, 12.356], [1.116, 0.447, 8.34], [4.72, 2.905, 12.186], [8.209, 4.13, 6.732], [3.106, 8.949, 5.312], [9.705, 6.331, 11.428], [2.991, 7.173, 12.973], [8.541, 0.771, 10.647], [4.951, 0.426, 11.486], [8.014, 2.541, 6.964], [8.266, 6.064, 8.632], [8.591, 0.15, 12.243], [0.682, 6.831, 7.507], [0.907, 7.991, 6.429], [1.222, 7.944, 11.015], [5.78, 9.56, 11.597], [1.533, 2.036, 8.325], [9.689, 9.435, 14.963], [8.243, 2.182, 8.536], [1.26, 5.339, 10.054], [2.145, 10.183, 7.347], [6.48, 2.259, 6.556], [0.775, 9.493, 11.181], [10.131, 0.107, 7.777], [10.202, 5.732, 6.851], [5.33, 3.713, 14.572], [7.892, 6.78, 6.138], [8.597, 5.654, 7.082], [3.987, 2.076, 7.365], [8.492, 9.428, 5.9], [9.714, 3.624, 13.344], [3.401, 5.868, 12.05], [3.616, 6.148, 10.387], [6.29, 2.338, 10.18], [5.31, 1.259, 6.997], [0.48, 10.253, 5.341], [3.572, 2.028, 10.022], [3.064, 2.584, 8.563], [1.172, 10.422, 9.878], [4.757, 7.548, 14.998], [2.675, 5.5, 9.198], [4.029, 8.177, 13.746], [8.399, 3.218, 12.537], [3.377, 0.468, 18.451], [3.375, 3.21, 18.597], [3.334, 9.487, 22.362], [8.621, 0.33, 20.378], [8.678, 9.664, 18.659], [5.057, 5.66, 20.478], [10.332, 9.487, 22.361], [5.078, 9.622, 18.96], [3.304, 7.047, 20.087], [5.084, 9.161, 24.175], [8.45, 4.138, 16.663], [6.75, 8.456, 18.296], [1.614, 0.349, 20.498], [3.329, 1.514, 22.161], [1.496, 4.316, 18.744], [1.566, 5.636, 20.498], [6.848, 5.709, 18.486], [6.833, 4.235, 22.361], [10.285, 3.112, 18.447], [10.334, 4.239, 22.364], [6.879, 7.037, 19.999], [5.121, 8.164, 20.314], [5.082, 1.468, 24.115], [1.582, 6.72, 24.126], [5.084, 10.6, 22.644], [10.447, 8.452, 18.447], [8.583, 6.719, 24.12], [3.334, 4.238, 22.36], [1.59, 8.177, 20.341], [8.573, 8.185, 20.081], [5.063, 0.353, 20.517], [6.827, 1.775, 20.02], [1.586, 3.909, 24.174], [10.318, 5.64, 18.545], [6.832, 8.014, 23.751], [1.582, 10.602, 22.646], [8.565, 4.34, 18.714], [8.582, 3.909, 24.176], [1.543, 2.871, 20.246], [1.582, 9.162, 24.174], [10.33, 1.515, 22.164], [5.084, 2.858, 20.377], [5.106, 4.356, 18.909], [6.744, 3.184, 18.537], [4.839, 4.66, 16.871], [10.309, 1.778, 20.036], [10.334, 7.0, 20.01], [10.332, 8.015, 23.752], [10.334, 6.766, 22.167], [5.084, 6.718, 24.123], [6.832, 2.763, 23.75], [6.83, 1.514, 22.165], [1.582, 1.468, 24.117], [3.33, 1.794, 20.064], [8.581, 9.16, 24.175], [3.35, 8.469, 18.48], [6.83, 6.762, 22.167], [3.172, 5.75, 18.558], [10.333, 2.763, 23.75], [3.332, 8.016, 23.755], [10.447, 0.455, 18.47], [8.559, 5.664, 20.472], [1.583, 5.354, 22.652], [6.834, 9.485, 22.359], [5.084, 5.352, 22.65], [8.584, 1.468, 24.122], [1.61, 9.602, 18.922], [8.583, 5.351, 22.649], [3.332, 6.766, 22.17], [3.333, 2.764, 23.747], [8.584, 10.602, 22.648], [5.083, 3.91, 24.175], [10.039, 2.285, 15.999], [0.149, 6.111, 13.838], [6.834, 8.747, 15.656], [7.263, 6.324, 10.692], [3.076, 5.969, 16.355], [0.843, 9.416, 14.869], [3.332, 9.58, 14.199], [9.065, 9.99, 16.374], [1.319, 2.638, 11.963], [4.937, 5.46, 12.468], [3.679, 2.292, 16.201], [1.7, 4.127, 16.672], [6.756, 0.413, 18.48], [6.738, 5.258, 15.895], [8.568, 2.887, 20.242], [1.856, 1.361, 14.394]]}, "run_times": ["melt and quench of 2 cells with the learned potential PET-MAD, 64 runs (160 atoms): 2,989 to 5,808 s each on 4 vCPUs (AMD EPYC, Intel Xeon).", "r²SCAN relaxation, 128 runs (160 atoms): 133 to 1,210 s each on 16 vCPUs (AMD EPYC, Intel Xeon).", "HSE06 single point, 4 runs (160 atoms): 426 to 1,100 s each on 16 vCPUs (AMD EPYC, Intel Xeon)."]}